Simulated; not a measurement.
{"formula": "Y3GaS2", "space_group": "Immm", "property": "orbital make-up of the electronic states", "method": {"name": "r²SCAN, with Löwdin's projections of the states", "program": "our DFT code", "known_error": "In our tests on 61 crystals, our DFT code and VASP agreed within 0.05 eV on a centre and 1 point on a share nine times in ten, but another choice of orbitals often changes a share by 10 to 60% of itself, and typically moves a centre by 0.1 eV, or by 0.3 for an early metal's d and 0.7 for a metal's p."}, "notes": ["Our DFT code projects the states on free atoms' orbitals, made orthogonal by Löwdin's method, and our own script averages over energy, so counts and shares are approximate.", "A shell's centre is the mean energy of the middle 80% of its filled states, over all its element's atoms, and its marks are the means around their 10% and 90% points. Its count includes its share of the bonds, so a formally empty shell has one too.", "Energies are from the Fermi level, and states are counted down to −17 eV. A shell may have gaps between its marks, so its centre is a mean and needn't be a level. Weight in a distant band can pull a mark far out, and the centre too.", "Densities of states are of both spins, and are converged to about 5%, except beside narrow peaks and in dips. Those at the Fermi level are averaged over about 0.1 eV, so beside a steep edge they take in its tail.", "The rest of the states lies in shells that aren't named, such as most elements' outer s, or in no orbital, as between the atoms. Most metals' empty p shells aren't projected on, so their neighbours' counts and shares take in part of that weight.", "The d shell of Y is wide enough to take in part of the neighbours' states, so its weight in the filled states and at the Fermi level can be too high."], "values": {"filled_shells": {"Y 4d": {"electrons_per_atom": 2.0, "centre_eV": null, "lower_mark_eV": null, "upper_mark_eV": -0.6}, "Ga 4s": {"electrons_per_atom": 1.2, "centre_eV": -6.1, "lower_mark_eV": -6.9, "upper_mark_eV": -4.8}, "Ga 4p": {"electrons_per_atom": 2.4, "centre_eV": -1.23, "lower_mark_eV": -3.5, "upper_mark_eV": -0.6}, "S 3p": {"electrons_per_atom": 4.7, "centre_eV": -4.86, "lower_mark_eV": -5.8, "upper_mark_eV": -4.1}}, "states_at_the_fermi_level_per_eV_per_atom": 0.18, "mean_states_per_eV_per_atom_in_ranges_from_the_fermi_level": {"−1.5 to 0 eV": 0.56, "−0.3 to 0 eV": 0.2, "0 to 0.3 eV": 0.18, "0 to 1.5 eV": 0.39}, "shares_at_the_fermi_level_percent": {"Y 4d": 69, "Ga 4p": 20, "S 3p": 6, "the rest": 5}, "states_at_the_fermi_level_per_eV_per_atom_of_its_element": {"Y 4d": 0.25, "Ga 4s": 0.002, "Ga 4p": 0.21, "S 3p": 0.031}}, "structure": {"cell": {"a": 3.897, "b": 5.682, "c": 12.305}, "sites": [["Y", "2a", 0, 0, 0], ["Y", "4i", 0, 0, 0.3286], ["Ga", "2d", 0.5, 0, 0.5], ["S", "4j", 0.5, 0, 0.1672]], "relaxed_in": "r²SCAN", "starting_structure": "a calculated one from the Alexandria database"}, "ground_state": {"method": "r²SCAN", "program": "our DFT code", "energy_above_hull_meV_per_atom": 14, "magnetic_order": "none"}, "notes_on_the_results": {"notes": ["Part of Y 4d lies far down, among the s bands, which pull its lower mark down to −9.0 eV, and can pull its centre too, which comes out at −3.08 eV, so neither is given as a value.", "Within 1.5 eV of the Fermi level the density of states, per eV and atom and averaged over about 0.1 eV, is highest (1.15) at −1.20 eV. It stays above half of that from −1.48 to −0.78 eV. Within 1.5 eV of the Fermi level it is lowest (0.18) at +0.05 eV."]}, "run_times": {"this_property": ["Our DFT code, r²SCAN single point with density of states (6 atoms, 10×10×10 k-mesh, 18×18×18 k-mesh for the density of states): 22 s on 16 vCPUs (AMD EPYC)."]}}